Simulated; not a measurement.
{"formula": "PtSb2", "space_group": "Pa-3", "property": "the elastic constants, and the bulk, shear and Young's moduli", "method": {"name": "small strains, starting from the crystal as relaxed in vdW-DF3-opt2", "program": "VASP 6.6.1", "run_in": "vdW-DF3-opt2", "as_run": ["VASP strained the relaxed crystal, in vdW-DF3-opt2."], "in_general": "The cell is strained slightly along each independent direction, its atoms are relaxed, and the elastic constants are read from the stresses, in the ground state's own method and magnetic order. The moduli are Hill's means for a dense polycrystal at 0 K. They say how a perfect crystal gives at first, and nothing of when it yields or breaks. Our DFT code, VASP or ABINIT gives the forces and stresses, and our own scripts fit the constants to them. Outside our DFT code they also relax the atoms, and they correct VASP's stress for its cutoff."}, "notes": ["VASP strained the relaxed crystal, in vdW-DF3-opt2."], "values": {"bulk_modulus_in_GPa": 110, "shear_modulus_in_GPa": 58, "Young's_modulus_in_GPa": 148}, "structure": {"cell": {"a": 6.52}, "sites": [["Pt", "4a", 0, 0, 0], ["Sb", "8c", 0.3746, 0.3746, 0.3746]], "relaxed_in": "vdW-DF3-opt2", "starting_structure": "a measured one from the Crystallography Open Database"}, "notes_on_the_results": {"notes": ["Elastic constants in GPa (atoms relaxed under strains of about 2%): C₁₁ = 219, C₁₂ = 55.0, C₄₄ = 45.7.", "A polycrystal, by Hill's mean: bulk modulus 110 GPa, shear modulus 57.8 GPa, Young's modulus 148 GPa, Poisson's ratio 0.28."]}, "run_times": {"this_calculation": ["The learned potential PET-OMat, finite-difference Hessian to precondition DFT's relaxation, 2 runs (12 atoms): 9 s each on 4 vCPUs (AMD EPYC).", "VASP, vdW-DF3-opt2 relaxation in a fixed cell for the elastic constants, 2 runs (12 atoms, 9×9×9 k-mesh, 3 steps): 46 to 48 min each on 16 vCPUs (AMD EPYC).", "Together these used 25 vCPU-hours."]}}